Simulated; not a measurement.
{"material": "amorphous La₀.₈Y₀.₂O₁.₂₉N₀.₁₄ on GaN", "family": "amorphous insulators on GaN and silicon carbide", "design": {"channel": "GaN", "host": "La", "guest": "Y", "share": 0.2, "nitrogen": 0.1}, "what": "one periodic stack of amorphous La₀.₈Y₀.₂O₁.₂₉N₀.₁₄ and GaN(0001), with two interfaces", "formula": "Ga120La32Y8H18N126O60", "method": "Quenched from the melt with the learned potential PET-MAD, and partly relaxed in r²SCAN with the channel's inner planes held. The barriers use this stack's line-up, HSE06 edges for the channel, and dielectric-dependent PBE0 edges for the vibrating glass. The channel is two mirrored halves, whose backs are capped with hydrogen and face each other across a gap.", "check_against_measurements": {"summary": "Barriers for holes were compared with 18 photoemission values from three groups, mostly of simple oxides on GaN. A change of insulator within one group's values was 0.63 eV off, against 1.03 eV for predicting no change, but among the metal oxides alone it was hardly better than predicting no change. Barriers for electrons failed the same check (1.6 eV off, no better than no change), and oxynitrides, the interface's own dipole and the other properties are unchecked.", "properties": {"barrier for holes": {"bar": "missed, with an error in a change of 0.63 eV, where 0.5 was allowed and predicting no change gives 1.03", "least_change_taken_as_resolved": "0.65 eV"}}, "failed": {"barrier for electrons": "an error in a change of 1.63 eV, against a bar of 0.50 and 1.60 for predicting no change"}}, "known_limit": "Against 12 measured cases on GaN and SiC, ten of this method's conduction edges were within about 0.8 eV, as often high as low. MgO's was about 3 eV too low, and that of an oxide of Al and Ti 1.5 eV too high. So a change in the barrier for electrons between insulators was no better than predicting none.", "caveats": ["By our own rule, a cell is partly crystallised if its cations' strongest Bragg peak is over half a perfect crystal's. Glassy ones have 0.15 to 0.4 of it, and some lie between.", "The hybrid's gaps of these glasses can miss those of real films by about 2 eV either way. Silica's is 9.9 eV against a measured 8.9 (Afanas'ev and Stesmans, 2000), and MgO's barriers on GaN are 2.3 eV for holes and 0.1 for electrons, against a measured 1.2 and 2.8 (Supardan and colleagues, 2019)."], "against_photoemission": "This very pair wasn't compared. In the check's La₂O₃ on GaN, the barrier for holes is 0.97 eV below one group's measured value. Nitrogen moves the valence edge, and this design may miss by another amount.", "quench_ps": 13.8, "partly_crystallised": false, "strongest_bragg_peak_of_the_cations": 0.351, "barriers_ev": {"electrons": 1.386, "holes": -0.708}, "r2scan_gap_at_one_k_point_ev": 1.147, "largest_force_left_ev_angstrom": 0.319, "structure_from_learned_potential": {"lattice_angstrom": [[9.567, 5.524, 0.0], [-9.567, 5.524, 0.0], [0.0, 0.0, 49.425]], "sites_fractional": [["Ga", 0.9967, 0.4979, 0.571], ["Ga", 0.1695, 0.8351, 0.5587], ["Ga", 0.0017, 0.0014, 0.5587], ["Ga", 0.1703, 0.3307, 0.5676], ["Ga", 0.3354, 0.6654, 0.56], ["Ga", 0.3259, 0.1549, 0.5695], ["Ga", 0.5047, 0.4979, 0.5703], ["Ga", 0.6664, 0.829, 0.5707], ["Ga", 0.5006, 0.9961, 0.5675], ["Ga", 0.6625, 0.3259, 0.5697], ["Ga", 0.8358, 0.67, 0.568], ["Ga", 0.8378, 0.1671, 0.5697], ["N", 0.1657, 0.6644, 0.5547], ["N", 0.3372, 0.999, 0.5529], ["N", 0.1693, 0.1657, 0.553], ["N", 0.338, 0.4993, 0.5549], ["N", 0.5035, 0.8313, 0.5542], ["N", 0.494, 0.3256, 0.5564], ["N", 0.6671, 0.6656, 0.5553], ["N", 0.8314, 0.9967, 0.5551], ["N", 0.6689, 0.1631, 0.5554], ["N", 0.8315, 0.4983, 0.5561], ["N", 0.0023, 0.8336, 0.5526], ["N", 0.0034, 0.3351, 0.5556], ["Ga", 0.1645, 0.6635, 0.5135], ["Ga", 0.3367, 0.0032, 0.5137], ["Ga", 0.1697, 0.1689, 0.5137], ["Ga", 0.3348, 0.4977, 0.5146], ["Ga", 0.5029, 0.8353, 0.5144], ["Ga", 0.5, 0.3328, 0.5164], ["Ga", 0.6659, 0.6663, 0.5159], ["Ga", 0.83, 0.9999, 0.5147], ["Ga", 0.6678, 0.1676, 0.5158], ["Ga", 0.8324, 0.4988, 0.5162], ["Ga", 0.9978, 0.8314, 0.5126], ["Ga", 0.9999, 0.3333, 0.516], ["N", 0.0, 0.5, 0.5022], ["N", 0.1667, 0.8333, 0.5022], ["N", 0.0, 0.0, 0.5022], ["N", 0.1667, 0.3333, 0.5022], ["N", 0.3333, 0.6667, 0.5022], ["N", 0.3333, 0.1667, 0.5022], ["N", 0.5, 0.5, 0.5022], ["N", 0.6667, 0.8333, 0.5022], ["N", 0.5, 0.0, 0.5022], ["N", 0.6667, 0.3333, 0.5022], ["N", 0.8333, 0.6667, 0.5022], ["N", 0.8333, 0.1667, 0.5022], ["Ga", 0.0, 0.5, 0.4626], ["Ga", 0.1667, 0.8333, 0.4626], ["Ga", 0.0, 0.0, 0.4626], ["Ga", 0.1667, 0.3333, 0.4626], ["Ga", 0.3333, 0.6667, 0.4626], ["Ga", 0.3333, 0.1667, 0.4626], ["Ga", 0.5, 0.5, 0.4626], ["Ga", 0.6667, 0.8333, 0.4626], ["Ga", 0.5, 0.0, 0.4626], ["Ga", 0.6667, 0.3333, 0.4626], ["Ga", 0.8333, 0.6667, 0.4626], ["Ga", 0.8333, 0.1667, 0.4626], ["N", 0.1667, 0.6667, 0.4496], ["N", 0.3333, 1.0, 0.4496], ["N", 0.1667, 0.1667, 0.4496], ["N", 0.3333, 0.5, 0.4496], ["N", 0.5, 0.8333, 0.4496], ["N", 0.5, 0.3333, 0.4496], ["N", 0.6667, 0.6667, 0.4496], ["N", 0.8333, 1.0, 0.4496], ["N", 0.6667, 0.1667, 0.4496], ["N", 0.8333, 0.5, 0.4496], ["N", 0.0, 0.8333, 0.4496], ["N", 1.0, 0.3333, 0.4496], ["Ga", 0.1667, 0.6667, 0.41], ["Ga", 0.3333, 1.0, 0.41], ["Ga", 0.1667, 0.1667, 0.41], ["Ga", 0.3333, 0.5, 0.41], ["Ga", 0.5, 0.8333, 0.41], ["Ga", 0.5, 0.3333, 0.41], ["Ga", 0.6667, 0.6667, 0.41], ["Ga", 0.8333, 1.0, 0.41], ["Ga", 0.6667, 0.1667, 0.41], ["Ga", 0.8333, 0.5, 0.41], ["Ga", 0.0, 0.8333, 0.41], ["Ga", 1.0, 0.3333, 0.41], ["N", 0.0, 0.5, 0.3971], ["N", 0.1667, 0.8333, 0.3971], ["N", 0.0, 0.0, 0.3971], ["N", 0.1667, 0.3333, 0.3971], ["N", 0.3333, 0.6667, 0.3971], ["N", 0.3333, 0.1667, 0.3971], ["N", 0.5, 0.5, 0.3971], ["N", 0.6667, 0.8333, 0.3971], ["N", 0.5, 0.0, 0.3971], ["N", 0.6667, 0.3333, 0.3971], ["N", 0.8333, 0.6667, 0.3971], ["N", 0.8333, 0.1667, 0.3971], ["Ga", 0.0, 0.5, 0.3575], ["Ga", 0.1667, 0.8333, 0.3575], ["Ga", 0.0, 0.0, 0.3575], ["Ga", 0.1667, 0.3333, 0.3575], ["Ga", 0.3333, 0.6667, 0.3575], ["Ga", 0.3333, 0.1667, 0.3575], ["Ga", 0.5, 0.5, 0.3575], ["Ga", 0.6667, 0.8333, 0.3575], ["Ga", 0.5, 0.0, 0.3575], ["Ga", 0.6667, 0.3333, 0.3575], ["Ga", 0.8333, 0.6667, 0.3575], ["Ga", 0.8333, 0.1667, 0.3575], ["N", 0.1667, 0.6667, 0.3445], ["N", 0.3333, 1.0, 0.3445], ["N", 0.1667, 0.1667, 0.3445], ["N", 0.3333, 0.5, 0.3445], ["N", 0.5, 0.8333, 0.3445], ["N", 0.5, 0.3333, 0.3445], ["N", 0.6667, 0.6667, 0.3445], ["N", 0.8333, 1.0, 0.3445], ["N", 0.6667, 0.1667, 0.3445], ["N", 0.8333, 0.5, 0.3445], ["N", 0.0, 0.8333, 0.3445], ["N", 1.0, 0.3333, 0.3445], ["H", 0.3333, 1.0, 0.3239], ["H", 0.1667, 0.1667, 0.3239], ["H", 0.3333, 0.5, 0.3239], ["H", 0.5, 0.8333, 0.3239], ["H", 0.6667, 0.6667, 0.3239], ["H", 0.6667, 0.1667, 0.3239], ["H", 0.8333, 0.5, 0.3239], ["H", 0.0, 0.8333, 0.3239], ["H", 1.0, 0.3333, 0.3239], ["Ga", 0.0039, 0.5048, 0.9995], ["Ga", 0.168, 0.8319, 0.007], ["Ga", 0.006, 0.998, 0.9992], ["Ga", 0.1545, 0.319, 0.9958], ["Ga", 0.3409, 0.665, 0.9996], ["Ga", 0.3367, 0.1707, 0.9986], ["Ga", 0.4992, 0.496, 0.0062], ["Ga", 0.6706, 0.8383, 0.9985], ["Ga", 0.4984, 0.9925, 0.9989], ["Ga", 0.6754, 0.3304, 0.9984], ["Ga", 0.829, 0.6592, 0.9992], ["Ga", 0.8362, 0.168, 0.0076], ["N", 0.1747, 0.6672, 0.0134], ["N", 0.3358, 0.001, 0.0127], ["N", 0.1675, 0.1648, 0.013], ["N", 0.3267, 0.4895, 0.0119], ["N", 0.5038, 0.8315, 0.0132], ["N", 0.5096, 0.3339, 0.0131], ["N", 0.6658, 0.6687, 0.0125], ["N", 0.8389, 1.0, 0.013], ["N", 0.6634, 0.1597, 0.0134], ["N", 0.8355, 0.4985, 0.013], ["N", 0.9969, 0.8264, 0.0132], ["N", 0.0017, 0.3379, 0.0136], ["Ga", 0.1677, 0.6653, 0.0533], ["Ga", 0.3354, 0.0021, 0.0529], ["Ga", 0.1669, 0.1672, 0.052], ["Ga", 0.3305, 0.498, 0.0525], ["Ga", 0.5007, 0.8333, 0.0524], ["Ga", 0.5013, 0.3319, 0.053], ["Ga", 0.6678, 0.6683, 0.0529], ["Ga", 0.834, 0.9982, 0.0532], ["Ga", 0.6645, 0.1661, 0.0532], ["Ga", 0.8334, 0.4995, 0.0523], ["Ga", 0.9982, 0.8326, 0.0532], ["Ga", 0.0027, 0.3359, 0.0532], ["N", 0.0, 0.5, 0.0655], ["N", 0.1667, 0.8333, 0.0655], ["N", 0.0, 0.0, 0.0655], ["N", 0.1667, 0.3333, 0.0655], ["N", 0.3333, 0.6667, 0.0655], ["N", 0.3333, 0.1667, 0.0655], ["N", 0.5, 0.5, 0.0655], ["N", 0.6667, 0.8333, 0.0655], ["N", 0.5, 0.0, 0.0655], ["N", 0.6667, 0.3333, 0.0655], ["N", 0.8333, 0.6667, 0.0655], ["N", 0.8333, 0.1667, 0.0655], ["Ga", 0.0, 0.5, 0.1051], ["Ga", 0.1667, 0.8333, 0.1051], ["Ga", 0.0, 0.0, 0.1051], ["Ga", 0.1667, 0.3333, 0.1051], ["Ga", 0.3333, 0.6667, 0.1051], ["Ga", 0.3333, 0.1667, 0.1051], ["Ga", 0.5, 0.5, 0.1051], ["Ga", 0.6667, 0.8333, 0.1051], ["Ga", 0.5, 0.0, 0.1051], ["Ga", 0.6667, 0.3333, 0.1051], ["Ga", 0.8333, 0.6667, 0.1051], ["Ga", 0.8333, 0.1667, 0.1051], ["N", 0.1667, 0.6667, 0.118], ["N", 0.3333, 1.0, 0.118], ["N", 0.1667, 0.1667, 0.118], ["N", 0.3333, 0.5, 0.118], ["N", 0.5, 0.8333, 0.118], ["N", 0.5, 0.3333, 0.118], ["N", 0.6667, 0.6667, 0.118], ["N", 0.8333, 1.0, 0.118], ["N", 0.6667, 0.1667, 0.118], ["N", 0.8333, 0.5, 0.118], ["N", 0.0, 0.8333, 0.118], ["N", 1.0, 0.3333, 0.118], ["Ga", 0.1667, 0.6667, 0.1576], ["Ga", 0.3333, 1.0, 0.1576], ["Ga", 0.1667, 0.1667, 0.1576], ["Ga", 0.3333, 0.5, 0.1576], ["Ga", 0.5, 0.8333, 0.1576], ["Ga", 0.5, 0.3333, 0.1576], ["Ga", 0.6667, 0.6667, 0.1576], ["Ga", 0.8333, 1.0, 0.1576], ["Ga", 0.6667, 0.1667, 0.1576], ["Ga", 0.8333, 0.5, 0.1576], ["Ga", 0.0, 0.8333, 0.1576], ["Ga", 1.0, 0.3333, 0.1576], ["N", 0.0, 0.5, 0.1706], ["N", 0.1667, 0.8333, 0.1706], ["N", 0.0, 0.0, 0.1706], ["N", 0.1667, 0.3333, 0.1706], ["N", 0.3333, 0.6667, 0.1706], ["N", 0.3333, 0.1667, 0.1706], ["N", 0.5, 0.5, 0.1706], ["N", 0.6667, 0.8333, 0.1706], ["N", 0.5, 0.0, 0.1706], ["N", 0.6667, 0.3333, 0.1706], ["N", 0.8333, 0.6667, 0.1706], ["N", 0.8333, 0.1667, 0.1706], ["Ga", 0.0, 0.5, 0.2102], ["Ga", 0.1667, 0.8333, 0.2102], ["Ga", 0.0, 0.0, 0.2102], ["Ga", 0.1667, 0.3333, 0.2102], ["Ga", 0.3333, 0.6667, 0.2102], ["Ga", 0.3333, 0.1667, 0.2102], ["Ga", 0.5, 0.5, 0.2102], ["Ga", 0.6667, 0.8333, 0.2102], ["Ga", 0.5, 0.0, 0.2102], ["Ga", 0.6667, 0.3333, 0.2102], ["Ga", 0.8333, 0.6667, 0.2102], ["Ga", 0.8333, 0.1667, 0.2102], ["N", 0.1667, 0.6667, 0.2231], ["N", 0.3333, 1.0, 0.2231], ["N", 0.1667, 0.1667, 0.2231], ["N", 0.3333, 0.5, 0.2231], ["N", 0.5, 0.8333, 0.2231], ["N", 0.5, 0.3333, 0.2231], ["N", 0.6667, 0.6667, 0.2231], ["N", 0.8333, 1.0, 0.2231], ["N", 0.6667, 0.1667, 0.2231], ["N", 0.8333, 0.5, 0.2231], ["N", 0.0, 0.8333, 0.2231], ["N", 1.0, 0.3333, 0.2231], ["H", 0.3333, 1.0, 0.2438], ["H", 0.1667, 0.1667, 0.2438], ["H", 0.3333, 0.5, 0.2438], ["H", 0.5, 0.8333, 0.2438], ["H", 0.6667, 0.6667, 0.2438], ["H", 0.6667, 0.1667, 0.2438], ["H", 0.8333, 0.5, 0.2438], ["H", 0.0, 0.8333, 0.2438], ["H", 1.0, 0.3333, 0.2438], ["N", 0.3121, 0.6897, 0.8985], ["La", 0.5027, 0.6706, 0.6399], ["O", 0.0131, 0.1334, 0.6552], ["N", 0.0881, 0.285, 0.9596], ["O", 0.6518, 0.3103, 0.6067], ["O", 0.1532, 0.2873, 0.8465], ["O", 0.9143, 0.9207, 0.7059], ["La", 0.0183, 0.5342, 0.697], ["O", 0.071, 0.871, 0.6545], ["N", 0.4466, 0.5826, 0.8494], ["O", 0.921, 0.9519, 0.7968], ["O", 0.3468, 0.7467, 0.6501], ["O", 0.0764, 0.3588, 0.7131], ["O", 0.6665, 0.8388, 0.6072], ["La", 0.7115, 0.6635, 0.6963], ["Y", 0.6366, 0.1992, 0.8755], ["Y", 0.8406, 0.8183, 0.9379], ["La", 0.8557, 0.1545, 0.9338], ["La", 0.8136, 0.5373, 0.7594], ["O", 0.4703, 0.966, 0.6033], ["O", 0.0097, 0.9713, 0.9631], ["O", 0.495, 0.9747, 0.962], ["La", 0.8855, 0.864, 0.8734], ["O", 0.5231, 0.2958, 0.8558], ["O", 0.6567, 0.0474, 0.797], ["La", 0.2258, 0.7781, 0.7548], ["O", 0.9816, 0.6554, 0.7984], ["Y", 0.636, 0.0563, 0.753], ["O", 0.6249, 0.0319, 0.907], ["O", 0.6459, 0.7476, 0.9054], ["Y", 0.5158, 0.8221, 0.9354], ["O", 0.8518, 0.1645, 0.6063], ["O", 0.034, 0.5501, 0.9636], ["O", 0.7532, 0.6382, 0.8518], ["La", 0.9013, 0.9191, 0.6308], ["La", 0.1829, 0.8285, 0.8927], ["O", 0.0343, 0.5494, 0.7453], ["O", 0.6744, 0.9809, 0.6674], ["Y", 0.9734, 0.3267, 0.7534], ["N", 0.5689, 0.4287, 0.6632], ["La", 0.5048, 0.161, 0.9371], ["O", 0.2056, 0.7795, 0.7068], ["O", 0.8429, 0.0924, 0.7418], ["O", 0.7646, 0.3019, 0.7598], ["La", 0.1083, 0.9111, 0.8052], ["La", 0.3617, 0.2883, 0.6337], ["O", 0.2922, 0.1569, 0.8149], ["La", 0.5234, 0.8312, 0.8691], ["La", 0.5463, 0.2878, 0.7003], ["O", 0.4682, 0.8251, 0.7437], ["La", 0.5722, 0.5102, 0.8847], ["O", 0.8887, 0.3338, 0.6673], ["O", 0.5104, 0.4587, 0.7257], ["O", 0.4269, 0.0423, 0.6591], ["O", 0.7134, 0.3088, 0.9629], ["La", 0.0515, 0.3508, 0.6315], ["N", 0.3577, 0.1971, 0.9622], ["O", 0.4713, 0.007, 0.854], ["La", 0.7476, 0.5207, 0.6308], ["O", 0.7296, 0.7224, 0.7516], ["Y", 0.2503, 0.4774, 0.8722], ["O", 0.4331, 0.5665, 0.7847], ["O", 0.7305, 0.8982, 0.8443], ["La", 0.4522, 0.8748, 0.6915], ["Y", 0.5111, 0.6482, 0.7454], ["O", 0.2727, 0.0862, 0.6038], ["O", 0.09, 0.8965, 0.7519], ["O", 0.7781, 0.2665, 0.8416], ["Y", 0.9081, 0.9302, 0.7515], ["O", 0.0172, 0.5175, 0.6071], ["La", 0.2735, 0.3575, 0.8057], ["O", 0.2986, 0.0596, 0.9049], ["O", 0.9349, 0.0261, 0.911], ["O", 0.492, 0.666, 0.6968], ["O", 0.8192, 0.5349, 0.7094], ["O", 0.056, 0.2887, 0.7893], ["La", 0.1773, 0.1536, 0.9345], ["O", 0.6966, 0.8722, 0.9615], ["La", 0.3088, 0.4087, 0.6976], ["La", 0.8819, 0.125, 0.6903], ["O", 0.2017, 0.3193, 0.6029], ["O", 0.6509, 0.3583, 0.9059], ["O", 0.5397, 0.0872, 0.7176], ["O", 0.7402, 0.7272, 0.6527], ["O", 0.3684, 0.6615, 0.9631], ["La", 0.2825, 0.173, 0.8633], ["O", 0.3005, 0.1984, 0.6925], ["O", 0.2892, 0.44, 0.6535], ["O", 0.3247, 0.933, 0.7911], ["O", 0.5227, 0.5026, 0.6073], ["N", 0.95, 0.7383, 0.9067], ["La", 0.1404, 0.9593, 0.6964], ["O", 0.6781, 0.4928, 0.8003], ["O", 0.1094, 0.9238, 0.8556], ["O", 0.8745, 0.7228, 0.6031], ["La", 0.8608, 0.1142, 0.8184], ["La", 0.2629, 0.8807, 0.6303], ["La", 0.4988, 0.1185, 0.8133], ["O", 0.3198, 0.3658, 0.8974], ["La", 0.6312, 0.6759, 0.8148], ["O", 0.7975, 0.6381, 0.9628], ["La", 0.6448, 0.1101, 0.6325], ["La", 0.1761, 0.5027, 0.9375], ["O", 0.9533, 0.3633, 0.9137], ["La", 0.83, 0.5019, 0.8304], ["La", 0.8538, 0.5064, 0.9321]]}, "structure_after_r2scan": {"lattice_angstrom": [[9.567, 5.524, 0.0], [-9.567, 5.524, 0.0], [0.0, 0.0, 49.425]], "sites_fractional": [["Ga", 0.9957, 0.4995, 0.5709], ["Ga", 0.1691, 0.8359, 0.5593], ["Ga", 0.0018, 0.001, 0.5615], ["Ga", 0.1635, 0.3295, 0.5689], ["Ga", 0.3337, 0.6663, 0.5607], ["Ga", 0.3258, 0.1586, 0.5692], ["Ga", 0.4999, 0.4976, 0.5706], ["Ga", 0.6617, 0.8272, 0.5702], ["Ga", 0.4962, 0.9957, 0.5684], ["Ga", 0.6619, 0.3298, 0.5697], ["Ga", 0.8339, 0.6736, 0.569], ["Ga", 0.8325, 0.1658, 0.571], ["N", 0.1646, 0.6653, 0.5542], ["N", 0.3352, 0.001, 0.5529], ["N", 0.1664, 0.1669, 0.5534], ["N", 0.3325, 0.4981, 0.5553], ["N", 0.5002, 0.8329, 0.5538], ["N", 0.4933, 0.3282, 0.556], ["N", 0.6632, 0.6642, 0.5551], ["N", 0.831, 0.9968, 0.5559], ["N", 0.6655, 0.1636, 0.5559], ["N", 0.831, 0.5021, 0.5563], ["N", 0.0015, 0.834, 0.5529], ["N", 0.9976, 0.3335, 0.5558], ["Ga", 0.1645, 0.6638, 0.5138], ["Ga", 0.3365, 0.0032, 0.5141], ["Ga", 0.1685, 0.1683, 0.5145], ["Ga", 0.334, 0.4973, 0.5152], ["Ga", 0.5023, 0.8355, 0.5147], ["Ga", 0.4998, 0.3331, 0.5165], ["Ga", 0.6655, 0.6659, 0.5161], ["Ga", 0.8309, 0.0001, 0.5156], ["Ga", 0.6674, 0.1674, 0.5164], ["Ga", 0.8324, 0.4997, 0.5166], ["Ga", 0.9977, 0.832, 0.5134], ["Ga", 0.999, 0.3329, 0.5165], ["N", 0.0, 0.5, 0.5022], ["N", 0.1667, 0.8333, 0.5022], ["N", 0.0, 0.0, 0.5022], ["N", 0.1667, 0.3333, 0.5022], ["N", 0.3333, 0.6667, 0.5022], ["N", 0.3333, 0.1667, 0.5022], ["N", 0.5, 0.5, 0.5022], ["N", 0.6667, 0.8333, 0.5022], ["N", 0.5, 0.0, 0.5022], ["N", 0.6667, 0.3333, 0.5022], ["N", 0.8333, 0.6667, 0.5022], ["N", 0.8333, 0.1667, 0.5022], ["Ga", 0.0, 0.5, 0.4626], ["Ga", 0.1667, 0.8333, 0.4626], ["Ga", 0.0, 0.0, 0.4626], ["Ga", 0.1667, 0.3333, 0.4626], ["Ga", 0.3333, 0.6667, 0.4626], ["Ga", 0.3333, 0.1667, 0.4626], ["Ga", 0.5, 0.5, 0.4626], ["Ga", 0.6667, 0.8333, 0.4626], ["Ga", 0.5, 0.0, 0.4626], ["Ga", 0.6667, 0.3333, 0.4626], ["Ga", 0.8333, 0.6667, 0.4626], ["Ga", 0.8333, 0.1667, 0.4626], ["N", 0.1667, 0.6667, 0.4496], ["N", 0.3333, 1.0, 0.4496], ["N", 0.1667, 0.1667, 0.4496], ["N", 0.3333, 0.5, 0.4496], ["N", 0.5, 0.8333, 0.4496], ["N", 0.5, 0.3333, 0.4496], ["N", 0.6667, 0.6667, 0.4496], ["N", 0.8333, 1.0, 0.4496], ["N", 0.6667, 0.1667, 0.4496], ["N", 0.8333, 0.5, 0.4496], ["N", 0.0, 0.8333, 0.4496], ["N", 1.0, 0.3333, 0.4496], ["Ga", 0.1667, 0.6667, 0.41], ["Ga", 0.3333, 1.0, 0.41], ["Ga", 0.1667, 0.1667, 0.41], ["Ga", 0.3333, 0.5, 0.41], ["Ga", 0.5, 0.8333, 0.41], ["Ga", 0.5, 0.3333, 0.41], ["Ga", 0.6667, 0.6667, 0.41], ["Ga", 0.8333, 1.0, 0.41], ["Ga", 0.6667, 0.1667, 0.41], ["Ga", 0.8333, 0.5, 0.41], ["Ga", 0.0, 0.8333, 0.41], ["Ga", 1.0, 0.3333, 0.41], ["N", 0.0, 0.5, 0.3971], ["N", 0.1667, 0.8333, 0.3971], ["N", 0.0, 0.0, 0.3971], ["N", 0.1667, 0.3333, 0.3971], ["N", 0.3333, 0.6667, 0.3971], ["N", 0.3333, 0.1667, 0.3971], ["N", 0.5, 0.5, 0.3971], ["N", 0.6667, 0.8333, 0.3971], ["N", 0.5, 0.0, 0.3971], ["N", 0.6667, 0.3333, 0.3971], ["N", 0.8333, 0.6667, 0.3971], ["N", 0.8333, 0.1667, 0.3971], ["Ga", 0.0, 0.5, 0.3575], ["Ga", 0.1667, 0.8333, 0.3575], ["Ga", 0.0, 0.0, 0.3575], ["Ga", 0.1667, 0.3333, 0.3575], ["Ga", 0.3333, 0.6667, 0.3575], ["Ga", 0.3333, 0.1667, 0.3575], ["Ga", 0.5, 0.5, 0.3575], ["Ga", 0.6667, 0.8333, 0.3575], ["Ga", 0.5, 0.0, 0.3575], ["Ga", 0.6667, 0.3333, 0.3575], ["Ga", 0.8333, 0.6667, 0.3575], ["Ga", 0.8333, 0.1667, 0.3575], ["N", 0.1667, 0.6667, 0.3445], ["N", 0.3333, 1.0, 0.3445], ["N", 0.1667, 0.1667, 0.3445], ["N", 0.3333, 0.5, 0.3445], ["N", 0.5, 0.8333, 0.3445], ["N", 0.5, 0.3333, 0.3445], ["N", 0.6667, 0.6667, 0.3445], ["N", 0.8333, 1.0, 0.3445], ["N", 0.6667, 0.1667, 0.3445], ["N", 0.8333, 0.5, 0.3445], ["N", 0.0, 0.8333, 0.3445], ["N", 1.0, 0.3333, 0.3445], ["H", 0.3333, 1.0, 0.3239], ["H", 0.1667, 0.1667, 0.3239], ["H", 0.3333, 0.5, 0.3239], ["H", 0.5, 0.8333, 0.3239], ["H", 0.6667, 0.6667, 0.3239], ["H", 0.6667, 0.1667, 0.3239], ["H", 0.8333, 0.5, 0.3239], ["H", 0.0, 0.8333, 0.3239], ["H", 1.0, 0.3333, 0.3239], ["Ga", 0.0046, 0.5104, 1.0], ["Ga", 0.1703, 0.8373, 0.0061], ["Ga", 0.0043, 0.9973, 0.9994], ["Ga", 0.1485, 0.3203, 0.9981], ["Ga", 0.343, 0.67, 0.0001], ["Ga", 0.3357, 0.1806, 0.9987], ["Ga", 0.4976, 0.4933, 0.0032], ["Ga", 0.6712, 0.8447, 0.9987], ["Ga", 0.5044, 0.0017, 0.9989], ["Ga", 0.6794, 0.3323, 0.9987], ["Ga", 0.8272, 0.6619, 0.9992], ["Ga", 0.8641, 0.182, 0.9973], ["N", 0.1767, 0.6731, 0.0133], ["N", 0.3372, 0.0086, 0.0122], ["N", 0.1646, 0.1656, 0.0136], ["N", 0.3273, 0.4915, 0.0113], ["N", 0.504, 0.837, 0.0133], ["N", 0.5126, 0.3358, 0.0136], ["N", 0.6624, 0.6698, 0.012], ["N", 0.8418, 0.0049, 0.0124], ["N", 0.6787, 0.1646, 0.0114], ["N", 0.8357, 0.503, 0.0132], ["N", 0.9975, 0.8271, 0.0133], ["N", 0.0056, 0.3492, 0.0153], ["Ga", 0.1675, 0.6656, 0.053], ["Ga", 0.3359, 0.0033, 0.0525], ["Ga", 0.1662, 0.1668, 0.0523], ["Ga", 0.3307, 0.4976, 0.052], ["Ga", 0.5012, 0.8344, 0.0524], ["Ga", 0.5024, 0.333, 0.0527], ["Ga", 0.6665, 0.6681, 0.0522], ["Ga", 0.8346, 0.0017, 0.0518], ["Ga", 0.6696, 0.1665, 0.0512], ["Ga", 0.8333, 0.4998, 0.0522], ["Ga", 0.998, 0.8327, 0.053], ["Ga", 1.0, 0.3346, 0.0532], ["N", 0.0, 0.5, 0.0655], ["N", 0.1667, 0.8333, 0.0655], ["N", 0.0, 0.0, 0.0655], ["N", 0.1667, 0.3333, 0.0655], ["N", 0.3333, 0.6667, 0.0655], ["N", 0.3333, 0.1667, 0.0655], ["N", 0.5, 0.5, 0.0655], ["N", 0.6667, 0.8333, 0.0655], ["N", 0.5, 0.0, 0.0655], ["N", 0.6667, 0.3333, 0.0655], ["N", 0.8333, 0.6667, 0.0655], ["N", 0.8333, 0.1667, 0.0655], ["Ga", 0.0, 0.5, 0.1051], ["Ga", 0.1667, 0.8333, 0.1051], ["Ga", 0.0, 0.0, 0.1051], ["Ga", 0.1667, 0.3333, 0.1051], ["Ga", 0.3333, 0.6667, 0.1051], ["Ga", 0.3333, 0.1667, 0.1051], ["Ga", 0.5, 0.5, 0.1051], ["Ga", 0.6667, 0.8333, 0.1051], ["Ga", 0.5, 0.0, 0.1051], ["Ga", 0.6667, 0.3333, 0.1051], ["Ga", 0.8333, 0.6667, 0.1051], ["Ga", 0.8333, 0.1667, 0.1051], ["N", 0.1667, 0.6667, 0.118], ["N", 0.3333, 1.0, 0.118], ["N", 0.1667, 0.1667, 0.118], ["N", 0.3333, 0.5, 0.118], ["N", 0.5, 0.8333, 0.118], ["N", 0.5, 0.3333, 0.118], ["N", 0.6667, 0.6667, 0.118], ["N", 0.8333, 1.0, 0.118], ["N", 0.6667, 0.1667, 0.118], ["N", 0.8333, 0.5, 0.118], ["N", 0.0, 0.8333, 0.118], ["N", 1.0, 0.3333, 0.118], ["Ga", 0.1667, 0.6667, 0.1576], ["Ga", 0.3333, 1.0, 0.1576], ["Ga", 0.1667, 0.1667, 0.1576], ["Ga", 0.3333, 0.5, 0.1576], ["Ga", 0.5, 0.8333, 0.1576], ["Ga", 0.5, 0.3333, 0.1576], ["Ga", 0.6667, 0.6667, 0.1576], ["Ga", 0.8333, 1.0, 0.1576], ["Ga", 0.6667, 0.1667, 0.1576], ["Ga", 0.8333, 0.5, 0.1576], ["Ga", 0.0, 0.8333, 0.1576], ["Ga", 1.0, 0.3333, 0.1576], ["N", 0.0, 0.5, 0.1706], ["N", 0.1667, 0.8333, 0.1706], ["N", 0.0, 0.0, 0.1706], ["N", 0.1667, 0.3333, 0.1706], ["N", 0.3333, 0.6667, 0.1706], ["N", 0.3333, 0.1667, 0.1706], ["N", 0.5, 0.5, 0.1706], ["N", 0.6667, 0.8333, 0.1706], ["N", 0.5, 0.0, 0.1706], ["N", 0.6667, 0.3333, 0.1706], ["N", 0.8333, 0.6667, 0.1706], ["N", 0.8333, 0.1667, 0.1706], ["Ga", 0.0, 0.5, 0.2102], ["Ga", 0.1667, 0.8333, 0.2102], ["Ga", 0.0, 0.0, 0.2102], ["Ga", 0.1667, 0.3333, 0.2102], ["Ga", 0.3333, 0.6667, 0.2102], ["Ga", 0.3333, 0.1667, 0.2102], ["Ga", 0.5, 0.5, 0.2102], ["Ga", 0.6667, 0.8333, 0.2102], ["Ga", 0.5, 0.0, 0.2102], ["Ga", 0.6667, 0.3333, 0.2102], ["Ga", 0.8333, 0.6667, 0.2102], ["Ga", 0.8333, 0.1667, 0.2102], ["N", 0.1667, 0.6667, 0.2231], ["N", 0.3333, 1.0, 0.2231], ["N", 0.1667, 0.1667, 0.2231], ["N", 0.3333, 0.5, 0.2231], ["N", 0.5, 0.8333, 0.2231], ["N", 0.5, 0.3333, 0.2231], ["N", 0.6667, 0.6667, 0.2231], ["N", 0.8333, 1.0, 0.2231], ["N", 0.6667, 0.1667, 0.2231], ["N", 0.8333, 0.5, 0.2231], ["N", 0.0, 0.8333, 0.2231], ["N", 1.0, 0.3333, 0.2231], ["H", 0.3333, 1.0, 0.2438], ["H", 0.1667, 0.1667, 0.2438], ["H", 0.3333, 0.5, 0.2438], ["H", 0.5, 0.8333, 0.2438], ["H", 0.6667, 0.6667, 0.2438], ["H", 0.6667, 0.1667, 0.2438], ["H", 0.8333, 0.5, 0.2438], ["H", 0.0, 0.8333, 0.2438], ["H", 1.0, 0.3333, 0.2438], ["N", 0.2803, 0.6995, 0.9022], ["La", 0.47, 0.6791, 0.6393], ["O", 0.9829, 0.1425, 0.6605], ["N", 0.0146, 0.2499, 0.9659], ["O", 0.6512, 0.3224, 0.6064], ["O", 0.0963, 0.2896, 0.8492], ["O", 0.8639, 0.9232, 0.7077], ["La", 0.9823, 0.5464, 0.6983], ["O", 0.0439, 0.8922, 0.6534], ["N", 0.3909, 0.5775, 0.8509], ["O", 0.8983, 0.9823, 0.7977], ["O", 0.3138, 0.7526, 0.6509], ["O", 0.0413, 0.3728, 0.7148], ["O", 0.6367, 0.8292, 0.6059], ["La", 0.6753, 0.6765, 0.6973], ["Y", 0.5771, 0.1957, 0.8762], ["Y", 0.8302, 0.828, 0.939], ["La", 0.8327, 0.1718, 0.9287], ["La", 0.7747, 0.5527, 0.7613], ["O", 0.4523, 0.965, 0.6037], ["O", 0.0148, 0.9652, 0.9634], ["O", 0.48, 0.9871, 0.9622], ["La", 0.8388, 0.8596, 0.8738], ["O", 0.4675, 0.3005, 0.8594], ["O", 0.6188, 0.0715, 0.7968], ["La", 0.1872, 0.7962, 0.7542], ["O", 0.9349, 0.669, 0.8012], ["Y", 0.6005, 0.0722, 0.7526], ["O", 0.5965, 0.0452, 0.9071], ["O", 0.6192, 0.758, 0.9054], ["Y", 0.5033, 0.8364, 0.9352], ["O", 0.8344, 0.1569, 0.6077], ["O", 0.0243, 0.5527, 0.9637], ["O", 0.7009, 0.6338, 0.8538], ["La", 0.8555, 0.9342, 0.6336], ["La", 0.1592, 0.8453, 0.893], ["O", 0.9961, 0.5647, 0.7467], ["O", 0.6512, 0.9711, 0.6627], ["Y", 0.932, 0.3416, 0.7546], ["N", 0.5477, 0.4214, 0.6636], ["La", 0.4872, 0.1795, 0.9397], ["O", 0.1723, 0.8026, 0.7067], ["O", 0.8088, 0.1072, 0.7448], ["O", 0.7187, 0.3151, 0.7573], ["La", 0.0723, 0.9278, 0.8054], ["La", 0.339, 0.286, 0.6359], ["O", 0.2488, 0.174, 0.8169], ["La", 0.4748, 0.8273, 0.868], ["La", 0.5331, 0.3028, 0.7014], ["O", 0.4316, 0.8447, 0.743], ["La", 0.5212, 0.5099, 0.8864], ["O", 0.8564, 0.3449, 0.6671], ["O", 0.4792, 0.4771, 0.7263], ["O", 0.3983, 0.052, 0.6577], ["O", 0.7038, 0.3177, 0.9621], ["La", 0.0307, 0.3528, 0.6338], ["N", 0.3501, 0.2478, 0.9636], ["O", 0.4168, 0.005, 0.8545], ["La", 0.7216, 0.5321, 0.6314], ["O", 0.6829, 0.7343, 0.7572], ["Y", 0.1866, 0.4734, 0.8755], ["O", 0.387, 0.574, 0.7853], ["O", 0.6839, 0.8951, 0.844], ["La", 0.4217, 0.8818, 0.6911], ["Y", 0.4696, 0.66, 0.7464], ["O", 0.2682, 0.0959, 0.6033], ["O", 0.0412, 0.9001, 0.7537], ["O", 0.7224, 0.269, 0.8432], ["Y", 0.865, 0.9403, 0.7534], ["O", 0.0258, 0.5272, 0.6065], ["La", 0.2218, 0.3719, 0.8083], ["O", 0.2755, 0.0766, 0.9077], ["O", 0.9152, 0.0333, 0.912], ["O", 0.4548, 0.6763, 0.6978], ["O", 0.7835, 0.5471, 0.7103], ["O", 0.0061, 0.3147, 0.7926], ["La", 0.1527, 0.1621, 0.9364], ["O", 0.6851, 0.8804, 0.9617], ["La", 0.2733, 0.4113, 0.6987], ["La", 0.8276, 0.1335, 0.6928], ["O", 0.1727, 0.3096, 0.6044], ["O", 0.6301, 0.3656, 0.9072], ["O", 0.583, 0.1114, 0.7094], ["O", 0.7009, 0.7234, 0.6529], ["O", 0.3671, 0.6689, 0.9635], ["La", 0.2267, 0.1769, 0.8642], ["O", 0.2797, 0.2078, 0.6942], ["O", 0.2692, 0.4457, 0.654], ["O", 0.2943, 0.9669, 0.7881], ["O", 0.502, 0.4971, 0.6076], ["N", 0.9243, 0.7417, 0.9067], ["La", 0.0948, 0.9754, 0.6952], ["O", 0.6333, 0.4819, 0.8023], ["O", 0.0691, 0.932, 0.8566], ["O", 0.8614, 0.7385, 0.6033], ["La", 0.8162, 0.1241, 0.8195], ["La", 0.2336, 0.8887, 0.6304], ["La", 0.4619, 0.1421, 0.8136], ["O", 0.2655, 0.3756, 0.9022], ["La", 0.5818, 0.6674, 0.8157], ["O", 0.7909, 0.6448, 0.9629], ["La", 0.6186, 0.1231, 0.6335], ["La", 0.1752, 0.5143, 0.9388], ["O", 0.9746, 0.3896, 0.9097], ["La", 0.7919, 0.509, 0.8328], ["La", 0.8447, 0.5181, 0.9308]]}, "definitions": "The barrier for holes is the channel's valence edge less the insulator's, and that for electrons is the insulator's conduction edge less the channel's. By our own rule, the glass's valence edge passes over one filled level for every 20 anions, which in oxides usually puts it 0.2 to 0.7 eV under the highest, and with nitrogen can put it further. Its conduction edge passes over up to as many empty levels that are spread over fewer than ten atoms.", "run_times": ["r²SCAN and HSE06 on the channel's crystal (4 atoms): 11 s on 16 vCPUs (Intel Xeon).", "melt, quench and vibrations of the glass with PET-MAD, 6 runs (97 atoms): 1,640 to 1,784 s each on 4 vCPUs (AMD EPYC).", "r²SCAN relaxation of the glass in the DFT code, 6 runs (97 atoms): 188 to 955 s each on 16 vCPUs (AMD EPYC, Intel Xeon).", "levels of the glass in the DFT code, once with HSE06 and twice with dielectric-dependent PBE0, 6 runs (97 atoms): 416 to 800 s each on 16 vCPUs (AMD EPYC, Intel Xeon).", "melt and quench of the insulator on the channel with PET-MAD, 10 runs (274 atoms): 851 to 2,939 s each on 16 vCPUs (AMD EPYC, Intel Xeon).", "r²SCAN relaxation of the stack in the DFT code, 10 runs (364 atoms): 649 to 2,013 s each on 16 vCPUs (AMD EPYC, Intel Xeon)."]}